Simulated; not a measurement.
{"formula": "LaBi2Sb2", "space_group": "Cmcm", "property": "optical response and colour of a metal", "method": {"name": "r²SCAN+rVV10", "program": "dft", "known_error": "In our tests on 21 metals, its reflectance near 633 nm missed the measured one by 4 percentage points in the median, but by 19 to 28 in copper, TiN and AuAl₂, and in an earlier test by 38 in VN."}, "notes": ["The spectrum is that of independent particles, without local fields or spin–orbit coupling. The free electrons' damping isn't calculated, but taken as 0.1 eV. The transitions between bands are smeared by 0.1 eV, and their lifetimes, which would smooth peaks and dips, are left out.", "A reflectance is a flat surface's at normal incidence, and the colour is that of its mirror reflection in daylight. They and ε are means over polarisations. The film is free-standing and has that mean ε, and the sunlight is AM1.5G. The sphere is far smaller than the wavelength, and a value for a range is a mean over photon energy.", "r²SCAN+rVV10 misplaces the f levels of La, so the transitions from or to them are unreliable.", "The lowest plasmon is taken as the first energy at which ε₁ rises through zero with an ε₂ under 2, or under 5 if that zero is sharp. The strongest peak of energy loss can lie far higher. Over 8 eV ε₁ often grazes zero, so the plasmon can be many eV wide, and another zero could have counted. Its energy hasn't been tested against measurement."], "values": {"unscreened_plasma_energy_of_free_electrons_eV": 3.72, "least_unscreened_plasma_energy_over_polarisations_eV": 1.42, "polarisation_of_plasmon_and_onset": "along c", "lowest_plasmon_eV": 14.44, "interband_onset_eV": null, "reflectance_percent": {"450 nm": 58, "550 nm": 59, "633 nm": 61, "650 nm": 61}, "permittivity_at_633_nm": {"ε1": -4.3, "ε2": 25}, "interband_ε2": {"0.5 eV": 78, "0.75 eV": 54, "1 eV": 37, "1.25 eV": 31, "1.5 eV": 32, "2 eV": 24, "3 eV": 17, "5 eV": 6.7}, "plasmonic_quality_−ε1/ε2_at_633_nm": 0.17, "colour_CIELAB": {"L*": 81, "a*": 0, "b*": 1, "C*": 1}, "sunlight_absorbed_by_an_opaque_piece_percent": 37, "daylight_through_a_10_nm_film_percent": 19, "width_of_hyperbolic_range_eV": 0.0, "absorption_of_a_small_sphere_in_water_um2_per_um3": {"400 to 700 nm": 13, "700 to 1350 nm": 4.0}, "mean_interband_ε2_from_800_to_2500_nm": 43}, "structure": {"cell": {"a": 4.395, "b": 31.569, "c": 4.542}, "sites": [["La", "4c", 0, 0.1698, 0.25], ["Bi", "4c", 0, 0.5353, 0.25], ["Bi", "4c", 0, 0.9296, 0.25], ["Sb", "4c", 0, 0.359, 0.25], ["Sb", "4c", 0, 0.7504, 0.25]], "relaxed_in": "r²SCAN+rVV10", "starting_structure": "a calculated one from the Alexandria database"}, "ground_state": {"method": "r²SCAN+rVV10", "program": "dft", "energy_above_hull_meV_per_atom": 100, "magnetic_order": "none"}, "notes_on_the_results": {"notes": ["The free electrons' plasma energy is 3.72 eV (4.1 along a, 1.4 along b and 4.8 along c). The plasmon is given for light polarised along c, where the crystal conducts best. With the transitions between bands, the lowest plasmon lies at 14.44 eV, where that polarisation's ε₁ rises through zero and ε₂, with the free electrons' part, is 0.36.", "For light polarised along c, the ε₂ of the transitions between bands is already over 1 at 0.3 eV, the lowest energy that is looked at, so no onset is given. A clear window, in which it stays under 1 just above the plasmon, is looked for only where the plasmon lies under 5 eV.", "At 633 nm, depending on the polarisation, it reflects 60% along a, 60% along b and 63% along c, a contrast of 3 points.", "The absorption of a small sphere of it in water has no strong, clear peak between 0.5 and 5 eV, but rises to 76 μm² per μm³ by 5 eV. The sphere's plasmon needs ε₁ near −3.5 and a small ε₂.", "From 0.3 eV, the lowest energy that is looked at, to 1.92 eV, ε₁ is negative for one polarisation and positive for another. But to count as hyperbolic it has to be larger in size than ε₂ in both, and no such range is 0.05 eV wide. Within that stretch it comes nearest at 0.72 eV, where ε is −26 + 75i along a, 33 + 36i along b and −65 + 72i along c."]}, "run_times": {"this_property": ["r²SCAN+rVV10 single point with independent-particle optics (10 atoms, 200 k-points, 183 bands, k·p interpolation between the k-points): 3.0 min on 4 vCPUs (AMD EPYC)."]}}